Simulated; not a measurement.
{"formula": "Sc2MgCu2Au2Al", "space_group": "P-4m2", "property": "optical response and colour of a metal", "method": {"name": "r²SCAN", "program": "dft", "known_error": "In our tests on 21 metals, its reflectance near 633 nm missed the measured one by 4 percentage points in the median, but by 19 to 28 in copper, TiN and AuAl₂, and in an earlier test by 38 in VN."}, "notes": ["The spectrum is that of independent particles, without local fields or spin–orbit coupling. The free electrons' damping isn't calculated, but taken as 0.1 eV. The transitions between bands are smeared by 0.1 eV, and their lifetimes, which would smooth peaks and dips, are left out.", "A reflectance is a flat surface's at normal incidence, and the colour is that of its mirror reflection in daylight. They and ε are means over polarisations. The film is free-standing and has that mean ε, and the sunlight is AM1.5G. The sphere is far smaller than the wavelength, and a value for a range is a mean over photon energy. The dip is the lowest clear local minimum from 390 to 750 nm, and its place is only rough.", "r²SCAN puts the filled d bands of Cu and Au too high, so any transitions from them begin too low, in a true metal by some tenths of an eV.", "The lowest plasmon is taken as the first energy at which ε₁ rises through zero with an ε₂ under 2, or under 5 if that zero is sharp. The strongest peak of energy loss can lie far higher. Over 8 eV ε₁ often grazes zero, so the plasmon can be many eV wide, and another zero could have counted. Its energy hasn't been tested against measurement."], "values": {"unscreened_plasma_energy_of_free_electrons_eV": 4.98, "polarisation_of_plasmon_and_onset": "none, as they are those of the mean ε", "lowest_plasmon_eV": 12.94, "interband_onset_eV": null, "reflectance_percent": {"450 nm": 36, "550 nm": 47, "633 nm": 61, "650 nm": 63}, "permittivity_at_633_nm": {"ε1": -7.2, "ε2": 9.6}, "dip_in_reflectance": {"wavelength_nm": 440, "reflectance_percent": 35}, "interband_ε2": {"0.5 eV": 51, "0.75 eV": 52, "1 eV": 39, "1.25 eV": 24, "1.5 eV": 16, "2 eV": 8.8, "3 eV": 9.0, "5 eV": 8.8}, "plasmonic_quality_−ε1/ε2_at_633_nm": 0.75, "colour_CIELAB": {"L*": 75, "a*": 7, "b*": 14, "C*": 16}, "sunlight_absorbed_by_an_opaque_piece_percent": 38, "daylight_through_a_10_nm_film_percent": 44, "width_of_hyperbolic_range_eV": 0.0, "absorption_of_a_small_sphere_in_water_um2_per_um3": {"400 to 700 nm": 25, "700 to 1350 nm": 5.1}, "mean_interband_ε2_from_800_to_2500_nm": 36}, "structure": {"cell": {"a": 4.519, "c": 6.529}, "sites": [["Sc", "1a", 0, 0, 0], ["Sc", "1c", 0.5, 0.5, 0.5], ["Mg", "1b", 0.5, 0.5, 0], ["Cu", "2g", 0, 0.5, 0.2656], ["Au", "2g", 0, 0.5, 0.7442], ["Al", "1d", 0, 0, 0.5]], "relaxed_in": "r²SCAN", "starting_structure": "a calculated one from the Open Quantum Materials Database"}, "ground_state": {"method": "r²SCAN", "program": "dft", "energy_above_hull_meV_per_atom": 66, "magnetic_order": "none"}, "notes_on_the_results": {"notes": ["The mean ε₁ first rises through zero at 2.55 eV, but with an ε₂ of 7.9 that is too damped to count as a plasmon. The lowest zero that is sharp, or has little loss, is the plasmon at 12.94 eV.", "Up to 8 eV, the mean ε₂ of the transitions between bands has local peaks of 11 at 3.8 eV and 5.5 at 7.4 eV. It is already over 1 at 0.3 eV, the lowest energy that is looked at, so no onset is given. A clear window, in which it stays under 1 just above the plasmon, is looked for only where the plasmon lies under 5 eV.", "Between 0.5 and 5 eV, a small sphere of it in water absorbs with its most prominent peak at 2.44 eV, where its cross-section for each volume is 30 μm² per μm³ and ε is −0.73 + 7.6i for the polarisation that absorbs most. By 5 eV that cross-section has risen further, to 52. The sphere's plasmon needs ε₁ near −3.5 and a small ε₂.", "From 3.96 eV to 4.11 eV, ε₁ is negative for one polarisation and positive for another, and that is the widest of several such stretches. But to count as hyperbolic it has to be larger in size than ε₂ in both, and no such range is 0.05 eV wide. Within that stretch it comes nearest at 4.04 eV, where ε is −0.48 + 10i across c and 0.15 + 10i along c."]}, "run_times": {"this_property": ["r²SCAN single point with independent-particle optics (8 atoms, 490 k-points, 245-point k-mesh for the optics, 109 bands, k·p interpolation between the k-points): 65 s on 4 vCPUs (Intel Xeon)."]}}